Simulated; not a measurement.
{"formula": "C9H14Br2O2", "space_group": "P-1", "property": "effective masses", "method": {"name": "r²SCAN+rVV10 without spin–orbit coupling or phonons, as the bare bands' conductivity masses, averaged over each edge's carriers at 300 K", "program": "The DFT code and BoltzTraP2 26.3.1"}, "notes": ["A carrier's mass is the harmonic mean over directions.", "The distance to the next band is the least at one k-point, among the states within 0.1 eV of the edge.", "A density-of-states mass gives the effective density of states at 300 K, and can lie under the conductivity mass where a band isn't parabolic.", "Coordinates of k are in the reciprocal axes of the conventional cell.", "The remaining notes are on the crystal's structure and ground state.", "In a crystal of molecules, the gap in r²SCAN+rVV10 was typically 35 to 45% narrower than by G₀W₀ in our tests."], "caution": "Some of these results are doubtful; see the notes after them.", "structure": {"cell": {"a": 6.93, "b": 8.668, "c": 9.423, "alpha": 96.39, "beta": 97.9, "gamma": 110.42}, "sites": [["C", "2i", 0.0051, 0.1647, 0.2688], ["C", "2i", 0.0387, 0.2745, 0.415], ["C", "2i", 0.1414, 0.3311, 0.1011], ["C", "2i", 0.1368, 0.2553, 0.9472], ["C", "2i", 0.1691, 0.8217, 0.842], ["C", "2i", 0.1624, 0.7456, 0.5298], ["C", "2i", 0.3027, 0.5062, 0.1469], ["C", "2i", 0.3075, 0.7005, 0.6408], ["C", "2i", 0.3601, 0.8116, 0.7869], ["H", "2i", 0.022, 0.964, 0.7172], ["H", "2i", 0.0104, 0.1329, 0.9156], ["H", "2i", 0.1231, 0.4045, 0.4074], ["H", "2i", 0.1116, 0.3367, 0.8722], ["H", "2i", 0.1267, 0.6651, 0.4242], ["H", "2i", 0.2163, 0.9238, 0.9346], ["H", "2i", 0.2386, 0.874, 0.5127], ["H", "2i", 0.2299, 0.572, 0.6588], ["H", "2i", 0.2675, 0.5869, 0.0747], ["H", "2i", 0.2852, 0.2405, 0.9384], ["H", "2i", 0.3037, 0.5558, 0.2587], ["H", "2i", 0.4586, 0.5055, 0.141], ["H", "2i", 0.4576, 0.7771, 0.8683], ["H", "2i", 0.4508, 0.7061, 0.6025], ["O", "2i", 0.0603, 0.6661, 0.8845], ["O", "2i", 0.1805, 0.2231, 0.1991], ["Br", "2i", 0.2359, 0.226, 0.5595], ["Br", "2i", 0.4601, 0.956, 0.2239]], "relaxed_in": "r²SCAN+rVV10", "starting_structure": "a measured one from the Crystallography Open Database"}, "values": {"electron_mass_mₑ": 11, "electron_masses_by_direction_mₑ": {"at 17° from the normal to the bc plane": 7.1, "at 17° from the normal to the ac plane": 10, "at 17° from c": 31}, "electron_density_of_states_mass_mₑ": 9.8, "effective_density_of_conduction_states_at_300_K_per_cm3": 7.7e+20, "conduction_bottom_at": "zone-boundary point k = (−0.5, 0.5, 0.5)", "distance_to_the_next_conduction_band_eV": 0.05, "hole_mass_mₑ": 15, "hole_masses_by_direction_mₑ": {"at 9° from the normal to the ab plane": 8.9, "at 20° from the normal to the ac plane": 18, "at 15° from a": 39}, "hole_density_of_states_mass_mₑ": 14, "effective_density_of_valence_states_at_300_K_per_cm3": 1.3e+21, "valence_top_at": "zone-boundary point k = (0, 0.5, −0.5)", "distance_to_the_next_valence_band_eV": 0.0}, "ground_state": {"method": "r²SCAN+rVV10", "program": "dft", "energy_above_hull_meV_per_atom": 152, "magnetic_order": "none"}, "notes_on_the_results": {"notes": ["HSE06 puts the valence top at zone-boundary point k = (−0.5, 0.5, 0.5), so the holes' masses may differ from these.", "The remaining notes are on the crystal's structure and ground state.", "Its volume ends 7% smaller than in the measured structure from which it began. The calculation leaves out thermal and zero-point expansion."], "on_the_method": {"known_error": "We have no test on crystals of molecules or on bands as narrow as its electrons' and holes', whose masses depend strongly on the functional, and whose real carriers often hop as small polarons."}}, "run_times": {"this_property": ["r²SCAN+rVV10 single point with band energies, 6 runs (54 atoms, 24 k-points): from 14 s (bands at 2 k-points) to 77 s (bands at 307 k-points) on 16 vCPUs (Intel Xeon), summing to 4.3 min.", "BoltzTraP2, band interpolation and Boltzmann transport (54 atoms, 10 bands, 352 irreducible k-points): 5 s on 4 vCPUs (Intel Xeon).", "Together these used 69 vCPU-minutes."]}}